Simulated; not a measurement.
{"material": "amorphous SiO₂/largely crystalline HfO₂ with an oxide layer of 50% Ba and 50% Dy", "family": "dipole layers between amorphous silica and largely crystalline hafnia", "design": {"dopant": "Dy", "codopant": "Ba", "share": 50}, "added_cations_1e14_per_cm2": {"Ba": 3.63, "Dy": 3.63}, "method": "Learned potentials made this structure. NEP89 quenched the two films, and PET-MAD relaxed them, and then, with every mass set to 25 u, melted the middle of the stack at 5000 K, held it at 3200 K for 4.5 ps, cooled it to 1400 K in 9 ps and then to 100 K, and relaxed it. r²SCAN in our DFT code at 500 eV (PAW, Γ point, dipole correction) then relaxed it for up to 12 steps, towards 0.12 eV/Å. Atoms tagged 0 stayed where the potentials put them, and those tagged 2 moved as one body. The undoped stacks' and crystalline oxides' values were calculated beforehand in our DFT code, with the same PAW files. A threshold shift is the vacuum step of a blank, which is the same stack with a layer of HfO₂, less this stack's. The learned potential is poor for open 4f shells, so it melted Y in place of Dy, and only the DFT relaxation tells the two apart. There Dy is trivalent, with its 4f electrons held in the core, so their levels are left out of the gap.", "check_against_measurements": "This method missed its check: for six elements, differences between mean shifts were 0.32 V off, where 0.25 was allowed and predicting no change gives 0.44. That supports a large change's direction, and not its size. The other quantities are unchecked. No measured shift was compared for Ba. Measured with Dy alone, in other stacks: about −0.25 V from a 1 nm cap, of which an unknown share reached the interface (Van Elshocht et al., Journal of Vacuum Science and Technology B 27, 209, 2009).", "limits": "There is no silicon channel, gate metal or fixed charge, and the layer was put at the interface by hand. The potentials have no explicit long-range electrostatics. PET-MAD's energies favour large dipoles more than r²SCAN's do, so it probably exaggerates differences between layers. The slab's free faces can set its gap. The melt's height is fixed by an assumed volume for each oxide, which the added thickness mostly repeats.", "note": "This is one small glass. Its step scatters from glass to glass by 0.6 to 1.2 V, depending on the layer, so only the mean of many is a prediction. A state's shares are as our DFT code divides it among the atoms, and another division would give other shares.", "caution": "Some of these results are doubtful; see the notes after them.", "zero_of_the_shifts": "The blank only adds HfO₂ to HfO₂, which should shift nothing, yet its vacuum step lies 0.26 ± 0.05 V from that of the stack with no layer, for an unknown cause. So the zero of these shifts is unsure by about that much, and those from the blank were mostly more negative than the measured ones.", "threshold_shift_of_all_cells_V": {"mean": -0.98, "standard_error": 0.08, "cells": 128, "mean_from_the_stack_with_no_layer": -0.715}, "r2SCAN": {"vacuum_step_hafnia_less_silica_eV": 0.163, "slab_gap_eV": 3.803, "highest_filled_state_shares": {"Si": 0.03, "O": 0.95, "Hf": 0.0, "Ba": 0.01, "Dy": 0.0}, "lowest_empty_state_shares": {"Si": 0.23, "O": 0.66, "Hf": 0.01, "Ba": 0.09, "Dy": 0.01}, "threshold_shift_V": -1.014, "largest_force_left_eV_per_angstrom": 0.112, "dopants": {"Ba": {"effective_coordination_number": 5.2, "oxygen_bond_angstrom": 2.701, "share_of_its_oxygens_on_Si": 0.65, "share_of_its_oxygens_on_Hf": 0.43}, "Dy": {"effective_coordination_number": 5.13, "oxygen_bond_angstrom": 2.246, "share_of_its_oxygens_on_Si": 0.35, "share_of_its_oxygens_on_Hf": 0.75}}, "Si_O_Si_bridges": 38, "oxygens_on_one_Si": 19, "O_O_bonds": 0}, "structure_from_the_learned_potentials": {"cell_angstrom": [10.5, 10.5, 30.0], "elements": "Si O Si O O O O O O Si O O O O Si Si O Si O Si O O O O Si O Si Si O O Si O O Si Si Si O O O Si O Si O O O Si Si Si Si O O O O O O O O O O O Si Si O O Si O O Si O O O O O O O Hf Hf O O Hf O O O Hf O O Hf O Hf O O Hf O Hf O O Hf Hf O O Hf O O Hf O O O O Hf Hf Hf O O O O O Hf O Hf O O O O O O O O Hf Hf O O O Hf Hf Hf O O O O O O Hf Hf O O Ba Ba Dy Dy O Ba O Dy O Dy O Ba O O O O O", "tags": "000101000011010100011110011110011111011001010010000110010001110111100011112121111121212121212111112212112121222211122122222112111221221212221222111111111111111111", "positions_angstrom": [[9.522, 5.212, 6.671], [1.116, 10.161, 7.881], [8.882, 2.516, 6.664], [1.528, 8.247, 9.765], [2.77, 6.05, 5.838], [8.2, 3.04, 12.527], [8.828, 3.955, 5.887], [6.67, 3.954, 9.237], [2.35, 8.626, 5.956], [1.227, 9.735, 6.292], [9.763, 9.078, 19.112], [0.319, 3.231, 12.048], [7.623, 1.512, 6.397], [4.268, 8.465, 10.232], [9.323, 7.994, 6.611], [3.357, 4.443, 9.419], [2.025, 3.406, 5.576], [4.542, 7.228, 9.122], [2.175, 1.933, 7.627], [2.634, 9.202, 10.439], [8.196, 0.852, 11.041], [0.926, 1.812, 9.905], [6.341, 7.669, 16.194], [5.944, 7.46, 8.303], [6.15, 8.318, 6.923], [2.362, 9.285, 11.998], [10.191, 5.64, 17.104], [10.394, 8.044, 9.683], [2.816, 0.1, 9.642], [8.635, 5.38, 8.039], [1.447, 2.0, 6.169], [6.926, 9.17, 10.464], [6.071, 2.325, 11.165], [4.501, 4.468, 15.397], [9.433, 4.036, 12.004], [1.573, 2.76, 11.108], [1.71, 0.561, 5.449], [4.232, 3.118, 9.601], [5.751, 7.816, 12.382], [3.375, 7.465, 6.407], [9.518, 6.581, 5.828], [7.28, 1.724, 12.033], [7.717, 8.217, 6.503], [4.285, 5.78, 9.797], [3.365, 7.484, 8.032], [2.111, 4.739, 6.552], [1.414, 9.939, 15.522], [8.258, 4.146, 9.014], [6.875, 0.624, 7.563], [3.033, 4.495, 7.848], [9.944, 7.774, 8.117], [3.391, 4.956, 14.406], [8.95, 4.305, 10.455], [5.924, 9.937, 7.015], [8.842, 2.826, 8.262], [9.662, 9.458, 10.139], [4.935, 7.755, 5.952], [0.576, 4.932, 7.051], [10.242, 9.147, 5.922], [9.938, 6.992, 10.754], [8.209, 10.105, 10.006], [5.747, 2.678, 9.64], [5.98, 1.523, 8.555], [4.991, 10.415, 11.957], [5.567, 9.051, 11.455], [9.389, 5.29, 12.948], [8.576, 5.352, 17.034], [1.67, 0.915, 8.779], [10.326, 1.927, 6.292], [8.086, 10.448, 8.408], [2.104, 4.177, 10.402], [9.213, 3.109, 15.36], [3.059, 3.714, 18.676], [7.123, 1.864, 16.282], [1.405, 4.625, 24.547], [7.458, 2.9, 14.659], [8.41, 6.07, 23.017], [5.208, 10.312, 16.891], [8.419, 6.72, 20.804], [1.506, 4.925, 19.192], [3.718, 8.803, 18.664], [1.423, 0.952, 20.645], [6.653, 2.234, 22.541], [0.874, 10.227, 18.984], [1.398, 2.182, 24.484], [6.109, 3.666, 18.099], [3.153, 3.477, 24.123], [4.787, 3.587, 20.547], [6.655, 3.484, 24.127], [6.293, 6.262, 18.724], [4.908, 9.876, 24.543], [3.2, 2.314, 20.304], [10.152, 7.477, 22.526], [3.22, 7.699, 20.366], [8.48, 1.121, 20.981], [1.334, 6.238, 20.851], [10.23, 7.523, 20.301], [5.252, 1.814, 17.263], [6.658, 10.204, 22.73], [8.41, 9.882, 24.541], [5.146, 10.149, 19.362], [3.158, 4.948, 22.731], [0.038, 6.429, 18.539], [6.534, 7.468, 20.387], [10.154, 10.203, 22.72], [0.324, 4.169, 17.601], [3.152, 2.227, 22.536], [1.293, 3.482, 20.513], [4.908, 0.819, 23.021], [10.158, 8.731, 24.109], [1.405, 0.816, 23.009], [10.146, 2.231, 22.53], [6.558, 1.105, 18.756], [1.477, 8.748, 20.315], [8.729, 3.491, 19.713], [8.406, 2.189, 24.493], [4.908, 6.066, 23.02], [6.88, 1.288, 13.515], [3.159, 8.729, 24.114], [6.668, 7.482, 22.535], [3.161, 7.476, 22.531], [3.16, 10.2, 22.723], [4.902, 4.628, 24.551], [0.044, 9.245, 15.072], [1.745, 0.88, 14.819], [1.407, 7.434, 24.479], [4.832, 0.987, 20.925], [4.703, 4.928, 19.064], [10.07, 2.23, 20.446], [8.417, 7.438, 24.492], [6.657, 4.955, 22.738], [6.783, 8.933, 19.115], [8.406, 0.823, 23.015], [1.407, 6.062, 23.013], [6.632, 5.88, 16.796], [4.9, 2.184, 24.497], [3.791, 1.232, 18.662], [4.913, 7.435, 24.49], [8.407, 4.632, 24.548], [10.156, 4.949, 22.727], [4.866, 6.217, 20.826], [6.663, 8.732, 24.119], [10.153, 3.478, 24.119], [1.408, 9.876, 24.534], [2.778, 9.062, 15.011], [1.323, 3.415, 14.916], [7.62, 6.517, 11.513], [4.231, 8.449, 16.572], [6.759, 2.514, 20.356], [0.393, 6.109, 15.788], [0.834, 7.272, 13.582], [10.131, 1.362, 18.566], [3.228, 0.322, 13.233], [2.578, 2.037, 12.094], [8.759, 2.957, 17.584], [6.214, 4.544, 15.043], [8.04, 9.656, 16.991], [4.588, 5.463, 16.743], [4.916, 8.761, 20.87], [1.53, 10.008, 17.161], [3.07, 6.24, 18.928], [4.332, 2.885, 15.787]]}, "structure_after_r2SCAN": {"cell_angstrom": [10.5, 10.5, 30.0], "elements": "Si O Si O O O O O O Si O O O O Si Si O Si O Si O O O O Si O Si Si O O Si O O Si Si Si O O O Si O Si O O O Si Si Si Si O O O O O O O O O O O Si Si O O Si O O Si O O O O O O O Hf Hf O O Hf O O O Hf O O Hf O Hf O O Hf O Hf O O Hf Hf O O Hf O O Hf O O O O Hf Hf Hf O O O O O Hf O Hf O O O O O O O O Hf Hf O O O Hf Hf Hf O O O O O O Hf Hf O O Ba Ba Dy Dy O Ba O Dy O Dy O Ba O O O O O", "tags": "000101000011010100011110011110011111011001010010000110010001110111100011112121111121212121212111112212112121222211122122222112111221221212221222111111111111111111", "positions_angstrom": [[9.522, 5.212, 6.671], [1.116, 10.161, 7.881], [8.882, 2.516, 6.664], [1.549, 8.264, 9.779], [2.77, 6.05, 5.838], [8.227, 2.983, 12.483], [8.828, 3.955, 5.887], [6.67, 3.954, 9.237], [2.35, 8.626, 5.956], [1.227, 9.735, 6.292], [9.911, 8.933, 18.996], [0.325, 3.167, 12.018], [7.623, 1.512, 6.397], [4.286, 8.482, 10.196], [9.323, 7.994, 6.611], [3.357, 4.439, 9.419], [2.025, 3.406, 5.576], [4.542, 7.228, 9.122], [2.175, 1.933, 7.627], [2.666, 9.227, 10.425], [8.173, 0.829, 10.99], [0.921, 1.793, 9.9], [6.533, 7.571, 16.066], [5.944, 7.46, 8.303], [6.15, 8.318, 6.923], [2.465, 9.335, 11.985], [10.326, 5.516, 16.983], [10.414, 8.037, 9.685], [2.844, 0.111, 9.604], [8.635, 5.38, 8.039], [1.447, 2.0, 6.169], [6.985, 9.083, 10.436], [6.081, 2.358, 11.166], [4.685, 4.377, 15.247], [9.452, 3.989, 11.99], [1.59, 2.734, 11.093], [1.71, 0.561, 5.449], [4.232, 3.115, 9.586], [5.694, 7.823, 12.35], [3.375, 7.465, 6.407], [9.518, 6.581, 5.828], [7.272, 1.685, 12.006], [7.717, 8.217, 6.503], [4.26, 5.788, 9.798], [3.365, 7.484, 8.032], [2.111, 4.739, 6.552], [1.596, 9.85, 15.406], [8.258, 4.146, 9.014], [6.875, 0.624, 7.563], [3.033, 4.495, 7.848], [9.944, 7.774, 8.117], [3.588, 4.866, 14.235], [8.948, 4.323, 10.455], [5.924, 9.937, 7.015], [8.842, 2.826, 8.262], [9.695, 9.456, 10.125], [4.935, 7.755, 5.952], [0.576, 4.932, 7.051], [10.242, 9.147, 5.922], [9.978, 6.97, 10.746], [8.229, 10.068, 9.989], [5.749, 2.684, 9.64], [5.98, 1.523, 8.555], [5.099, 10.453, 11.818], [5.595, 9.04, 11.386], [9.474, 5.218, 12.966], [8.717, 5.211, 16.89], [1.67, 0.915, 8.779], [10.326, 1.927, 6.292], [8.086, 10.448, 8.408], [2.096, 4.157, 10.385], [9.364, 2.971, 15.227], [3.196, 3.563, 18.548], [7.296, 1.764, 16.236], [1.53, 4.453, 24.418], [7.581, 2.799, 14.614], [8.535, 5.898, 22.888], [5.365, 10.218, 16.727], [8.55, 6.572, 20.661], [1.64, 4.77, 19.07], [3.892, 8.642, 18.524], [1.543, 0.785, 20.517], [6.778, 2.063, 22.412], [1.019, 10.066, 18.864], [1.524, 2.01, 24.356], [6.239, 3.519, 18.017], [3.279, 3.306, 23.995], [4.906, 3.441, 20.434], [6.78, 3.312, 23.999], [6.414, 6.145, 18.594], [5.033, 9.704, 24.415], [3.333, 2.167, 20.187], [10.277, 7.305, 22.397], [3.361, 7.54, 20.243], [8.606, 0.956, 20.839], [1.453, 6.074, 20.719], [10.365, 7.371, 20.189], [5.382, 1.709, 17.175], [6.783, 10.032, 22.602], [8.536, 9.71, 24.413], [5.278, 10.001, 19.268], [3.283, 4.776, 22.603], [0.163, 6.282, 18.42], [6.672, 7.321, 20.272], [10.28, 10.032, 22.591], [0.468, 4.038, 17.444], [3.278, 2.055, 22.407], [1.428, 3.316, 20.373], [5.033, 0.647, 22.893], [10.283, 8.559, 23.981], [1.531, 0.644, 22.88], [10.272, 2.059, 22.401], [6.677, 0.96, 18.644], [1.629, 8.586, 20.166], [8.885, 3.344, 19.603], [8.531, 2.017, 24.364], [5.033, 5.895, 22.892], [6.911, 1.211, 13.481], [3.284, 8.558, 23.985], [6.793, 7.311, 22.406], [3.287, 7.304, 22.402], [3.285, 10.028, 22.594], [5.027, 4.456, 24.423], [0.274, 9.13, 14.867], [1.892, 0.83, 14.781], [1.533, 7.262, 24.35], [4.962, 0.843, 20.8], [4.834, 4.784, 18.954], [10.202, 2.058, 20.331], [8.543, 7.267, 24.363], [6.782, 4.783, 22.609], [6.927, 8.808, 19.029], [8.531, 0.651, 22.886], [1.532, 5.89, 22.884], [6.784, 5.793, 16.685], [5.026, 2.013, 24.369], [3.924, 1.084, 18.538], [5.038, 7.263, 24.361], [8.532, 4.461, 24.42], [10.282, 4.777, 22.599], [5.004, 6.068, 20.697], [6.788, 8.56, 23.991], [10.278, 3.307, 23.991], [1.534, 9.704, 24.406], [2.988, 9.039, 14.864], [1.459, 3.356, 14.808], [7.712, 6.572, 11.779], [4.416, 8.365, 16.436], [6.9, 2.377, 20.242], [0.545, 6.006, 15.679], [1.119, 7.182, 13.497], [10.264, 1.207, 18.425], [3.393, 0.355, 13.211], [2.62, 2.025, 12.057], [8.944, 2.818, 17.477], [6.388, 4.492, 14.896], [8.155, 9.612, 16.962], [4.748, 5.344, 16.606], [5.04, 8.612, 20.762], [1.684, 9.832, 17.037], [3.195, 6.084, 18.809], [4.55, 2.781, 15.617]]}, "notes_on_the_results": {"known_limit": "Where our DFT code holds a lanthanide's 4f shell in the core, it uses pslibrary's PAW files with an added f projector. That projector was set by agreement with VASP, so a repeat in VASP isn't wholly independent. "}, "run_times": ["melt and quench of 2 cells with the learned potential PET-MAD, 64 runs (162 atoms): 2,044 to 5,319 s each on 4 vCPUs (AMD EPYC, Intel Xeon).", "r²SCAN relaxation in our DFT code, 128 runs (162 atoms): 120 to 1,355 s each on 16 vCPUs (AMD EPYC, Intel Xeon).", "HSE06 single point in our DFT code, 4 runs (162 atoms): 487 to 841 s each on 16 vCPUs (AMD EPYC)."]}